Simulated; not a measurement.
{"formula": "Ti2NbMn3", "space_group": "P4/mmm", "property": "relaxed structure and formation energy", "method": {"name": "r²SCAN", "program": "dft", "known_error": "On magnetic metals in our tests, it missed measured formation enthalpies by 0.08 eV per atom and volumes by 2% on average. Its competing phases and elements may have used any of our builds. Put on one zero, their energies agreed within 0.13 meV per atom in nine of ten, but about one magnetic run in fifty ended in another state."}, "notes": ["A learned potential took the relaxation's first steps, and DFT finished it. No distortion of lower symmetry was looked for, except any that an order of spins or orbitals brings, so the crystal may be unstable against one.", "In our tests the cohesive energies of 22 transition metals missed by 0.4 eV per atom on average, and a compound carries its elements' errors in proportion.", "The states at the Fermi level are averaged over about 0.1 eV.", "A label such as Mn1 counts that element's sites, in the structure's order.", "The formation energy is relative to ω-Ti (lower in r²SCAN than its usual form), bcc Nb and antiferromagnetic δ-Mn (lower in r²SCAN than its usual form).", "Our list of phases has no other structure of this formula, so none was compared.", "r²SCAN can give a metal moments that are too large, or that the real one lacks, and can choose the wrong order."], "caution": "Some of these results are doubtful; see the notes after them.", "values": {"formation_energy_eV_per_atom": -0.079, "energy_above_hull_meV_per_atom": 30, "cohesive_energy_eV_per_atom": 4.33, "band_gap_eV": 0.0, "states_at_fermi_level_per_eV_per_atom": 0.64, "unenhanced_sommerfeld_coefficient_mJ_per_K2_per_mol_of_atoms": 1.52, "density_g_per_cm3": 7.01, "volume_Å3_per_atom": 13.95, "magnetic_order": "ferrimagnetic", "kind_of_order_is_decided_in_this_method": false, "net_moment_μB_per_formula_unit": 1.9, "dimensions_of_bonding": 3, "is_polar": false, "nearest_neighbours_Å": {"Ti–Mn": 2.58, "Nb–Mn": 2.63}, "neighbours": {"Ti": "8 Mn (4 at 2.58 and 4 at 2.67 Å), 1 Nb at 2.96 Å and 5 Ti (4 at 3.03 and 1 at 3.20 Å)", "Nb": "8 Mn at 2.63 Å, 2 Ti at 2.96 Å and 4 Nb at 3.03 Å", "Mn1": "8 Ti at 2.67 Å and 6 Mn at 3.03 Å", "Mn2": "4 Ti at 2.58 Å, 4 Nb at 2.63 Å and 6 Mn (5 at 3.03 and 1 at 3.05 Å)"}, "lowest_mixture_of_other_formulas": [{"formula": "TiMn2", "space_group": "P6_3/mmc", "share_of_atoms": 0.5, "formation_energy_eV_per_atom": -0.134, "structure_is_from": "the Materials Project"}, {"formula": "TiMn", "space_group": "Pm-3m", "share_of_atoms": 0.333, "formation_energy_eV_per_atom": -0.124, "structure_is_by_analogy": true}, {"formula": "Nb", "share_of_atoms": 0.167}], "energy_above_that_mixture_meV_per_atom": 30}, "structure": {"cell": {"a": 3.031, "c": 9.113}, "sites": [["Ti", "2g", 0, 0, 0.3244], ["Nb", "1a", 0, 0, 0], ["Mn", "1d", 0.5, 0.5, 0.5], ["Mn", "2h", 0.5, 0.5, 0.1676]], "relaxed_in": "r²SCAN", "before_relaxation": {"source": "a calculated one from the Alexandria database", "space_group": "P4/mmm", "cell": {"a": 3.02, "c": 9.008}, "sites": [["Ti", "2g", 0, 0, 0.3363], ["Nb", "1a", 0, 0, 0], ["Mn", "1d", 0.5, 0.5, 0.5], ["Mn", "2h", 0.5, 0.5, 0.1699]]}}, "notes_on_the_results": {"notes": ["The hull is built from a list of measured and predicted phases of these elements, in the same method. Most of those were relaxed by a learned potential and then loosely by DFT, which in a few left the potential's cell as it was. Where a further search of such a phase's structure and magnetic order ended lower and lowers the hull, that result counts.", "The magnetic order is undecided, since the lowest states are too close to rank with confidence."]}, "run_times": {"relaxation_and_ground_state": ["The learned potential PET-OMat, first guess at the structure, which DFT may not use (6 atoms): 10 s on 4 vCPUs (AMD EPYC).", "r²SCAN single point, 5 runs (6 atoms, spin-polarised): from 21 s (128 k-points) to 29 s (400 k-points, light settings) on 4 vCPUs (AMD EPYC), summing to 2.1 min.", "r²SCAN relaxation, 2 runs (6 atoms, 432 k-points): 14 s (6 steps) and 38 s (spin-polarised, 9 steps) on 4 vCPUs (AMD EPYC).", "r²SCAN relaxation, 4 runs: from 8 s (6 atoms, 1,152 k-points, 4 steps) to 63 s (24 atoms, 256 k-points, spin-polarised, 4 steps) on 16 vCPUs (AMD EPYC), summing to 1.7 min.", "r²SCAN single point, 23 runs: from 7 s (6 atoms, 384 k-points, light settings) to 34 s (12 atoms, 192 k-points, spin-polarised, light settings) on 4 vCPUs (AMD EPYC), summing to 8.4 min.", "r²SCAN single point, 4 runs (spin-polarised): from 14 s (12 atoms, 512 k-points) to 51 s (24 atoms, 256 k-points) on 16 vCPUs (AMD EPYC), summing to 1.7 min.", "r²SCAN single point with band energies (6 atoms, 1,024 k-points, bands at 234 k-points, spin-polarised): 16 s on 16 vCPUs (AMD EPYC).", "Together these used 1.8 vCPU-hours."]}}